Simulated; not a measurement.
{"formula": "Cs2Hg2SnCl4", "space_group": "I4/mmm", "property": "electric field gradients and quadrupole couplings", "method": {"name": "r²SCAN+rVV10", "program": "dft", "known_error": "These runs use's own PAW data, which differ from the ground state's."}, "notes": ["The gradients are for atoms at rest. Vzz is the tensor's principal value of largest size. A coupling is the size of eQVzz/h, for the isotope's tabulated quadrupole moment Q (Stone, IAEA, INDC(NDS)-0833, 2021).", "Spin–orbit coupling is left out, which can move the gradients at and beside Hg and Sn. In our tests it moved some heavy elements' by next to nothing, and Bi's in Bi₂Se₃ by over half.", "We haven't compared a gradient at Hg with measurement, so the known error doesn't cover it."], "caution": "Some of these results are doubtful; see the notes after them.", "values": {"sites": {"Cs": {"Vzz_1e21_V_per_m2": 2.34, "asymmetry": 0.0, "isotope": "133Cs", "quadrupole_coupling_size_MHz": 0.194, "highest_NQR_line_MHz": 0.042}, "Hg": {"Vzz_1e21_V_per_m2": -37.9, "asymmetry": 0.0, "Vzz_axis": "along c (along its bonds to Hg and Sn)", "isotope": "201Hg", "quadrupole_coupling_size_MHz": 354, "highest_NQR_line_MHz": 177}, "Sn": {"Vzz_1e21_V_per_m2": -26.6, "asymmetry": 0.0}, "Cl": {"Vzz_1e21_V_per_m2": 6.48, "asymmetry": 0.11, "isotope": "35Cl", "quadrupole_coupling_size_MHz": 12.8, "highest_NQR_line_MHz": 6.41}}}, "structure": {"cell": {"a": 8.193, "c": 8.452}, "sites": [["Cs", "4d", 0, 0.5, 0.25], ["Hg", "4e", 0, 0, 0.3369], ["Sn", "2a", 0, 0, 0], ["Cl", "8h", 0.2374, 0.2374, 0]], "relaxed_in": "r²SCAN+rVV10", "starting_structure": "a calculated one from the Alexandria database"}, "ground_state": {"method": "r²SCAN+rVV10", "program": "dft", "energy_above_hull_meV_per_atom": 51, "magnetic_order": "none"}, "notes_on_the_results": {"notes": ["At Cs, Sn and Cl, a coarser mesh of k-points may change the gradient by up to a quarter, or by 0.04 × 10²¹ V/m² where it is small."]}, "run_times": {"this_property": ["r²SCAN+rVV10 single point with electric field gradients (9 atoms, 1,372 k-points): 78 s on 4 vCPUs (Intel Xeon).", "r²SCAN+rVV10 single point with electric field gradients on a coarser k-mesh as a check (9 atoms, 9×9×9 k-mesh): 19 s on 4 vCPUs (Intel Xeon).", "Together these used 6.5 vCPU-minutes."]}}